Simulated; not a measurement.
{"pair": "Sn–Sn", "atomic_numbers": [50, 50], "series": ["Short-range repulsion between Sn and another atom", "Short-range repulsion between two atoms of one element"], "about": "The energy of two neutral atoms as they're pushed together, over that of the separate atoms in the same method. It sets how an ion scatters and slows in plasma etching, sputtering and implantation. Each value is that of the lowest electronic state found with the nuclei at rest. A real collision can be too fast to stay in that state, and can eject electrons, and in a solid the neighbours change the last few eV.", "method": "All-electron calculations in PySCF, spin-unrestricted, with scalar relativity (spin-free X2C), Gaussian nuclei, density fitting and no spin–orbit coupling. The basis is Dyall's uncontracted all-electron triple-zeta one, to which we added even-tempered diffuse functions, and d and f functions in its gaps. It has no counterpoise correction. Of the functionals, r²SCAN is the main one, and only ωB97M-V has a term for dispersion.", "search": "At each distance r²SCAN searched the spins and the numbers of filled σ, π, δ and φ orbitals, in the like double-zeta basis, with real orbitals and the symmetry C2v. It moved one electron at a time, tried the neighbouring distances' configurations and orbitals, and tried opposite spins on the two atoms. The other methods ranked up to twelve of its configurations within 2 eV of its lowest, in that basis. Its own lowest few and each of theirs were then run in the triple-zeta basis, where each method gives its lowest. They all start from r²SCAN's orbitals, so they can miss a state that it puts higher or lacks, as where Hartree–Fock would part the two spins further, or slide into another of the same symmetry. No solution's stability was tested, so one may be a saddle point, and too high. For each free atom, up to eight within 2 eV were run in every method. A d-block atom was also run from every high-spin filling of its s and d orbitals, and of their hybrids. Under about 100 eV, Hartree–Fock then made a like search of its own for the pair, and gives the lower of its two results. MP2 and CCSD(T) weren't run on that search's states.", "correlated_methods": "CCSD(T) is unrestricted MP2 in the triple-zeta basis, plus the difference between CCSD(T) and MP2 in the double-zeta one, without its highest empty orbitals. For the pair it's the lowest over the configurations that are lowest in r²SCAN, ωB97M-V or MP2. A run with an amplitude over 0.6 has broken down, and isn't counted, for the pair or for an atom. CCSD(T) also needs the same Hartree–Fock determinant in both bases. So under 100 eV it isn't given where a jump in the difference between their MP2 correlation energies suggests otherwise, as at about 0.2% of points. MP2 and CCSD(T) correlate the outer 28 of the 100 electrons, and are given only at distances where a gap still lies between those and the rest. In MP2 tests of four heavy pairs that freeze shallow shells, that raised the repulsion by up to 4% at 20 to 110 eV, and by up to 16% at a few eV.", "formulas": "ZBL, Kr–C and Molière aren't calculations of this pair. They're the general screened Coulomb formulas that simulators of sputtering and implantation use, with the last two on Firsov's screening length, as in SDTrimSP's manual (Mutzke et al., report IPP 2019-02).", "numerical_checks": "A sample of 89 pairs was searched again, about twice as widely. Atoms with open d shells are the hardest to search, and there is one such atom in 39 of those pairs, and two in 14. Of the sample's 1845 distances, the second search was over 0.05 eV lower at 5 (at worst by 0.08 eV, for Mg–La at 2.2 Å, or 4% of its energy of 2.11 eV), and the first at 4 (at worst by 0.12 eV, for Br–Zr at 2 Å, or 7.1% of its energy of -1.67 eV). At 24 test geometries of 12 pairs, a much finer grid, exact integrals on the same density, and dropping fewer nearly dependent functions each moved r²SCAN's repulsion by at most 0.004 eV, and at most 0.7%.", "lab_check": "This sort of pair hasn't been checked against measurements, which we have only for pairs of noble gases. Pairs of noble gases missed our check against 26 curves of 14 pairs, which were fitted to the scattering of fast beams between 1954 and 1974, and mostly come from one review (Leonas, Sov. Phys. Usp. 15, 266 (1973)). At the middles of those curves, from 0.4 to 78 eV, r²SCAN's closest approach is off by a mean 5.4% (the mark was 5%, the signed mean is +3.7% and the worst 13%), CCSD(T)'s by 5.4% and the ZBL formula's by 9.7%. In its changes between pairs, of a mean 0.61 Å, r²SCAN is off by 21% (the mark was a third), with the right sign in 219 of the 222 over 0.1 Å.", "free_atoms_in_r²SCAN": {"Sn": {"spin": 2, "highest_filled_level_eV": -4.41}}, "energies_eV": [{"distance_Å": 0.35, "r²SCAN": 9284.5, "LDA": 9257.1, "PBE0": 9278.2, "ωB97M-V": 9283.8, "Hartree–Fock": 9300.4, "ZBL": 9585.4, "Kr–C": 8855.2, "Molière": 10006.0}, {"distance_Å": 0.4, "r²SCAN": 6461.6, "LDA": 6439.3, "PBE0": 6457.4, "ωB97M-V": 6462.0, "Hartree–Fock": 6477.2, "ZBL": 6610.3, "Kr–C": 6065.1, "Molière": 7167.0}, {"distance_Å": 0.45, "r²SCAN": 4698.7, "LDA": 4679.5, "PBE0": 4695.9, "ωB97M-V": 4700.0, "Hartree–Fock": 4716.1, "ZBL": 4687.3, "Kr–C": 4265.4, "Molière": 5243.7}, {"distance_Å": 0.5, "r²SCAN": 3497.0, "LDA": 3479.3, "PBE0": 3494.9, "ωB97M-V": 3498.8, "Hartree–Fock": 3517.0, "ZBL": 3399.6, "Kr–C": 3066.3, "Molière": 3896.8}, {"distance_Å": 0.6, "r²SCAN": 1988.2, "LDA": 1973.5, "PBE0": 1986.6, "ωB97M-V": 1990.3, "Hartree–Fock": 2006.0, "ZBL": 1884.7, "Kr–C": 1669.7, "Molière": 2224.5}, {"distance_Å": 0.7, "r²SCAN": 1153.8, "LDA": 1143.4, "PBE0": 1153.2, "ωB97M-V": 1155.9, "Hartree–Fock": 1168.1, "ZBL": 1101.4, "Kr–C": 958.8, "Molière": 1309.5}, {"distance_Å": 0.8, "r²SCAN": 708.5, "LDA": 700.6, "PBE0": 708.2, "ωB97M-V": 710.5, "Hartree–Fock": 719.7, "ZBL": 669.4, "Kr–C": 572.1, "Molière": 787.6}, {"distance_Å": 0.9, "r²SCAN": 452.7, "LDA": 446.2, "PBE0": 452.6, "ωB97M-V": 454.6, "Hartree–Fock": 462.3, "MP2": 455.4, "CCSD(T)": 457.0, "ZBL": 419.6, "Kr–C": 351.1, "Molière": 481.4}, {"distance_Å": 1.0, "r²SCAN": 287.8, "LDA": 282.5, "PBE0": 287.6, "ωB97M-V": 289.0, "Hartree–Fock": 295.9, "MP2": 288.3, "CCSD(T)": 290.2, "ZBL": 270.0, "Kr–C": 219.9, "Molière": 297.9}, {"distance_Å": 1.1, "r²SCAN": 182.3, "LDA": 178.2, "PBE0": 182.2, "ωB97M-V": 183.1, "Hartree–Fock": 188.1, "MP2": 182.0, "CCSD(T)": 183.5, "ZBL": 177.7, "Kr–C": 139.9, "Molière": 186.2}, {"distance_Å": 1.2, "r²SCAN": 115.9, "LDA": 112.7, "PBE0": 115.9, "ωB97M-V": 116.6, "Hartree–Fock": 120.4, "MP2": 115.3, "CCSD(T)": 116.5, "ZBL": 119.3, "Kr–C": 90.08, "Molière": 117.4}, {"distance_Å": 1.3, "r²SCAN": 74.34, "LDA": 71.65, "PBE0": 74.44, "ωB97M-V": 74.88, "Hartree–Fock": 78.15, "MP2": 73.52, "CCSD(T)": 74.56, "ZBL": 81.6, "Kr–C": 58.53, "Molière": 74.51}, {"distance_Å": 1.4, "r²SCAN": 47.98, "LDA": 45.67, "PBE0": 48.14, "ωB97M-V": 48.47, "Hartree–Fock": 51.43, "MP2": 47.12, "CCSD(T)": 48.06, "ZBL": 56.76, "Kr–C": 38.31, "Molière": 47.58}, {"distance_Å": 1.5, "r²SCAN": 31.0, "LDA": 28.95, "PBE0": 31.19, "ωB97M-V": 31.45, "Hartree–Fock": 34.26, "MP2": 30.17, "CCSD(T)": 31.03, "ZBL": 40.08, "Kr–C": 25.23, "Molière": 30.54}, {"distance_Å": 1.6, "r²SCAN": 19.87, "LDA": 18.02, "PBE0": 20.07, "ωB97M-V": 20.3, "Hartree–Fock": 23.01, "MP2": 19.1, "CCSD(T)": 19.9, "ZBL": 28.7, "Kr–C": 16.7, "Molière": 19.69}, {"distance_Å": 1.8, "r²SCAN": 7.523, "LDA": 5.945, "PBE0": 7.711, "ωB97M-V": 7.913, "Hartree–Fock": 10.46, "MP2": 6.87, "CCSD(T)": 7.529, "ZBL": 15.25, "Kr–C": 7.408, "Molière": 8.274}, {"distance_Å": 2.0, "r²SCAN": 1.984, "LDA": 0.61, "PBE0": 2.15, "ωB97M-V": 2.359, "Hartree–Fock": 4.368, "MP2": 1.429, "CCSD(T)": 1.954, "ZBL": 8.426, "Kr–C": 3.329, "Molière": 3.521}, {"distance_Å": 2.2, "r²SCAN": -0.759, "LDA": -1.682, "PBE0": -0.591, "ωB97M-V": -0.396, "Hartree–Fock": 1.27, "MP2": -0.839, "CCSD(T)": -0.518, "ZBL": 4.797, "Kr–C": 1.512, "Molière": 1.514}, {"distance_Å": 2.4, "r²SCAN": -1.99, "LDA": -2.798, "PBE0": -1.818, "ωB97M-V": -1.578, "Hartree–Fock": -0.165, "MP2": -1.902, "CCSD(T)": -1.761, "ZBL": 2.793, "Kr–C": 0.692, "Molière": 0.656}], "closest_approach": {"about": "The turning point of a head-on collision with that energy in the centre-of-mass frame, by interpolating each method's energies.", "values": [{"energy_eV": 1, "distance_Å": {"r²SCAN": 2.056, "LDA": 1.978, "PBE0": 2.067, "ωB97M-V": 2.08, "Hartree–Fock": 2.224, "MP2": 2.027, "CCSD(T)": 2.061, "ZBL": 2.797, "Kr–C": 2.306, "Molière": 2.299}, "formulas'_errors_in_%_of_r²SCAN's_distance": {"ZBL": 36.0, "Kr–C": 12.1, "Molière": 11.8}, "of_the_methods_but_Hartree–Fock": {"spread_in_%_of_r²SCAN's_distance": 5.0, "against_ZBL": "all stop the atoms closer together"}}, {"energy_eV": 3, "distance_Å": {"r²SCAN": 1.951, "LDA": 1.89, "PBE0": 1.958, "ωB97M-V": 1.968, "Hartree–Fock": 2.074, "MP2": 1.922, "CCSD(T)": 1.948, "ZBL": 2.373, "Kr–C": 2.026, "Molière": 2.038}, "formulas'_errors_in_%_of_r²SCAN's_distance": {"ZBL": 21.7, "Kr–C": 3.9, "Molière": 4.5}, "of_the_methods_but_Hartree–Fock": {"spread_in_%_of_r²SCAN's_distance": 4.0, "against_ZBL": "all stop the atoms closer together"}}, {"energy_eV": 10, "distance_Å": {"r²SCAN": 1.745, "LDA": 1.713, "PBE0": 1.748, "ωB97M-V": 1.753, "Hartree–Fock": 1.811, "MP2": 1.731, "CCSD(T)": 1.745, "ZBL": 1.941, "Kr–C": 1.726, "Molière": 1.756}, "formulas'_errors_in_%_of_r²SCAN's_distance": {"ZBL": 11.3, "Kr–C": -1.1, "Molière": 0.7}, "of_the_methods_but_Hartree–Fock": {"spread_in_%_of_r²SCAN's_distance": 2.3, "against_ZBL": "all stop the atoms closer together"}}, {"energy_eV": 30, "distance_Å": {"r²SCAN": 1.507, "LDA": 1.492, "PBE0": 1.509, "ωB97M-V": 1.511, "Hartree–Fock": 1.533, "MP2": 1.501, "CCSD(T)": 1.508, "ZBL": 1.587, "Kr–C": 1.458, "Molière": 1.504}, "formulas'_errors_in_%_of_r²SCAN's_distance": {"ZBL": 5.2, "Kr–C": -3.3, "Molière": -0.2}, "of_the_methods_but_Hartree–Fock": {"spread_in_%_of_r²SCAN's_distance": 1.2, "against_ZBL": "all stop the atoms closer together"}}, {"energy_eV": 100, "distance_Å": {"r²SCAN": 1.233, "LDA": 1.226, "PBE0": 1.233, "ωB97M-V": 1.234, "Hartree–Fock": 1.243, "MP2": 1.232, "CCSD(T)": 1.234, "ZBL": 1.246, "Kr–C": 1.176, "Molière": 1.235}, "formulas'_errors_in_%_of_r²SCAN's_distance": {"ZBL": 1.0, "Kr–C": -4.6, "Molière": 0.2}, "of_the_methods_but_Hartree–Fock": {"spread_in_%_of_r²SCAN's_distance": 0.7, "against_ZBL": "all stop the atoms closer together"}}, {"energy_eV": 300, "distance_Å": {"r²SCAN": 0.991, "LDA": 0.987, "PBE0": 0.991, "ωB97M-V": 0.992, "Hartree–Fock": 0.997, "MP2": 0.991, "CCSD(T)": 0.993, "ZBL": 0.976, "Kr–C": 0.933, "Molière": 0.999}, "formulas'_errors_in_%_of_r²SCAN's_distance": {"ZBL": -1.5, "Kr–C": -5.8, "Molière": 0.8}, "of_the_methods_but_Hartree–Fock": {"spread_in_%_of_r²SCAN's_distance": 0.6, "against_ZBL": "all stop the atoms farther apart"}}, {"energy_eV": 1000, "distance_Å": {"r²SCAN": 0.728, "LDA": 0.726, "PBE0": 0.728, "ωB97M-V": 0.729, "Hartree–Fock": 0.731, "ZBL": 0.719, "Kr–C": 0.692, "Molière": 0.753}, "formulas'_errors_in_%_of_r²SCAN's_distance": {"ZBL": -1.3, "Kr–C": -5.0, "Molière": 3.3}, "of_the_methods_but_Hartree–Fock": {"spread_in_%_of_r²SCAN's_distance": 0.3, "against_ZBL": "all stop the atoms farther apart"}}, {"energy_eV": 3000, "distance_Å": {"r²SCAN": 0.526, "LDA": 0.526, "PBE0": 0.526, "ωB97M-V": 0.527, "Hartree–Fock": 0.528, "ZBL": 0.52, "Kr–C": 0.503, "Molière": 0.546}, "formulas'_errors_in_%_of_r²SCAN's_distance": {"ZBL": -1.2, "Kr–C": -4.4, "Molière": 3.7}, "of_the_methods_but_Hartree–Fock": {"spread_in_%_of_r²SCAN's_distance": 0.2, "against_ZBL": "all stop the atoms farther apart"}}]}, "momentum_transfer_cross_section": {"about": "The classical scattering integral of 1 − cos θ over the impact area, at that energy in the centre-of-mass frame, by our own quadrature. A calculated curve counts only where it's positive, so the pair's attraction is left out. The nuclear stopping is the energy that the moving atom loses to one at rest, integrated over the impact area, and so is that area times half its loss in a head-on collision. It's for the elements' mean masses, and leaves out electronic stopping.", "values": [{"energy_eV": 100, "area_Å²": {"r²SCAN": 5.43, "LDA": 5.37, "PBE0": 5.43, "ωB97M-V": 5.44, "Hartree–Fock": 5.52, "MP2": 5.41, "CCSD(T)": 5.43, "ZBL": 5.63, "Kr–C": 4.95, "Molière": 5.39}, "formulas'_errors_in_%_of_r²SCAN's_area": {"ZBL": 3.6, "Kr–C": -8.9, "Molière": -0.8}, "nuclear_stopping": {"Sn on Sn": {"energy_in_the_laboratory_eV": 200, "eV_Å²": {"r²SCAN": 543.0, "ZBL": 563.0}}}}, {"energy_eV": 300, "area_Å²": {"r²SCAN": 3.59, "LDA": 3.56, "PBE0": 3.59, "ωB97M-V": 3.59, "Hartree–Fock": 3.62, "MP2": 3.59, "CCSD(T)": 3.6, "ZBL": 3.52, "Kr–C": 3.2, "Molière": 3.61}, "formulas'_errors_in_%_of_r²SCAN's_area": {"ZBL": -2.0, "Kr–C": -10.8, "Molière": 0.7}, "nuclear_stopping": {"Sn on Sn": {"energy_in_the_laboratory_eV": 600, "eV_Å²": {"r²SCAN": 1080.0, "ZBL": 1060.0}}}}, {"energy_eV": 1000, "area_Å²": {"r²SCAN": 2.05, "LDA": 2.04, "PBE0": 2.05, "ωB97M-V": 2.05, "Hartree–Fock": 2.06, "ZBL": 1.97, "Kr–C": 1.83, "Molière": 2.14}, "formulas'_errors_in_%_of_r²SCAN's_area": {"ZBL": -3.7, "Kr–C": -10.9, "Molière": 4.4}, "nuclear_stopping": {"Sn on Sn": {"energy_in_the_laboratory_eV": 2000, "eV_Å²": {"r²SCAN": 2050.0, "ZBL": 1970.0}}}}, {"energy_eV": 3000, "area_Å²": {"r²SCAN": 1.11, "LDA": 1.1, "PBE0": 1.11, "ωB97M-V": 1.11, "Hartree–Fock": 1.11, "ZBL": 1.07, "Kr–C": 1.0, "Molière": 1.19}, "formulas'_errors_in_%_of_r²SCAN's_area": {"ZBL": -3.1, "Kr–C": -9.6, "Molière": 7.2}, "nuclear_stopping": {"Sn on Sn": {"energy_in_the_laboratory_eV": 6000, "eV_Å²": {"r²SCAN": 3330.0, "ZBL": 3220.0}}}}]}, "electronic_states": {"about": "In r²SCAN. The screening is the energy as a share of the bare nuclei's repulsion. The spin is the excess of electrons with one spin over those with the other, or 2S. Where S² is well over S(S + 1), the determinant mixes several spin states, and its spin needn't be the true ground state's. Other methods' spins are given where their lowest configuration's differs. A dipole is positive if the second atom's end is. The next configuration's energy is over the lowest's, and is given only where one that was run lies within 1 eV. It has to differ in its numbers of σ, π, δ or φ electrons, or of doubly filled orbitals.", "values": [{"distance_Å": 0.35, "screening": 0.0903, "electrons": "36 σ, 40 π, 20 δ, 4 φ", "spin": 0, "S²": 0.0, "highest_filled_level_eV": -5.64, "spin_in_other_methods": {"Hartree–Fock": 2}, "next_configuration_eV": 0.21, "starts_tried": 9}, {"distance_Å": 0.4, "screening": 0.0718, "electrons": "36 σ, 40 π, 20 δ, 4 φ", "spin": 0, "S²": 0.0, "highest_filled_level_eV": -5.73, "spin_in_other_methods": {"Hartree–Fock": 2}, "next_configuration_eV": 0.12, "starts_tried": 12}, {"distance_Å": 0.45, "screening": 0.0587, "electrons": "36 σ, 40 π, 20 δ, 4 φ", "spin": 0, "S²": 0.0, "highest_filled_level_eV": -5.88, "spin_in_other_methods": {"Hartree–Fock": 2}, "next_configuration_eV": 0.52, "starts_tried": 12}, {"distance_Å": 0.5, "screening": 0.0486, "electrons": "37 σ, 40 π, 20 δ, 3 φ", "spin": 2, "S²": 2.01, "highest_filled_level_eV": -5.75, "starts_tried": 26}, {"distance_Å": 0.6, "screening": 0.0331, "electrons": "38 σ, 41 π, 20 δ, 1 φ", "spin": 2, "S²": 2.01, "highest_filled_level_eV": -3.36, "spin_in_other_methods": {"Hartree–Fock": 4}, "next_configuration_eV": 0.59, "starts_tried": 31}, {"distance_Å": 0.7, "screening": 0.0224, "electrons": "38 σ, 45 π, 17 δ", "spin": 2, "S²": 2.01, "highest_filled_level_eV": -3.02, "next_configuration_eV": 0.22, "starts_tried": 24}, {"distance_Å": 0.8, "screening": 0.0157, "electrons": "39 σ, 45 π, 16 δ", "spin": 2, "S²": 2.01, "highest_filled_level_eV": -2.04, "next_configuration_eV": 0.35, "starts_tried": 18}, {"distance_Å": 0.9, "screening": 0.0113, "electrons": "40 σ, 44 π, 16 δ", "spin": 0, "S²": 0.59, "highest_filled_level_eV": -2.19, "spin_in_other_methods": {"Hartree–Fock": 2, "MP2": 2}, "next_configuration_eV": 0.32, "starts_tried": 9}, {"distance_Å": 1.0, "screening": 0.00799, "electrons": "40 σ, 44 π, 16 δ", "spin": 0, "S²": 0.0, "highest_filled_level_eV": -5.18, "starts_tried": 6}, {"distance_Å": 1.1, "screening": 0.00557, "electrons": "40 σ, 44 π, 16 δ", "spin": 0, "S²": 0.0, "highest_filled_level_eV": -6.86, "starts_tried": 5}, {"distance_Å": 1.2, "screening": 0.00386, "electrons": "40 σ, 44 π, 16 δ", "spin": 0, "S²": 0.0, "highest_filled_level_eV": -6.98, "starts_tried": 6}, {"distance_Å": 1.3, "screening": 0.00268, "electrons": "40 σ, 44 π, 16 δ", "spin": 0, "S²": 0.0, "highest_filled_level_eV": -6.63, "starts_tried": 6}, {"distance_Å": 1.4, "screening": 0.00187, "electrons": "40 σ, 44 π, 16 δ", "spin": 0, "S²": 0.0, "highest_filled_level_eV": -6.37, "starts_tried": 9}, {"distance_Å": 1.5, "screening": 0.00129, "electrons": "40 σ, 44 π, 16 δ", "spin": 0, "S²": 0.0, "highest_filled_level_eV": -6.16, "starts_tried": 10}, {"distance_Å": 1.6, "screening": 0.000883, "electrons": "40 σ, 44 π, 16 δ", "spin": 0, "S²": 0.0, "highest_filled_level_eV": -5.97, "starts_tried": 10}, {"distance_Å": 1.8, "screening": 0.000376, "electrons": "40 σ, 44 π, 16 δ", "spin": 0, "S²": 0.0, "highest_filled_level_eV": -5.64, "starts_tried": 10}, {"distance_Å": 2.0, "screening": 0.00011, "electrons": "40 σ, 44 π, 16 δ", "spin": 0, "S²": 0.0, "highest_filled_level_eV": -5.35, "spin_in_other_methods": {"Hartree–Fock": 2}, "next_configuration_eV": 0.21, "starts_tried": 26}, {"distance_Å": 2.2, "screening": -4.64e-05, "electrons": "41 σ, 43 π, 16 δ", "spin": 2, "S²": 2.01, "highest_filled_level_eV": -5.01, "spin_in_other_methods": {"MP2": 0}, "next_configuration_eV": 0.4, "starts_tried": 30}, {"distance_Å": 2.4, "screening": -0.000133, "electrons": "41 σ, 43 π, 16 δ", "spin": 2, "S²": 2.01, "highest_filled_level_eV": -4.73, "next_configuration_eV": 0.28, "starts_tried": 29}]}, "convergence_with_the_basis": [{"distance_Å": 0.5, "r²SCAN_eV": {"double_zeta": 3534.6, "triple_zeta": 3497.0, "quadruple_zeta": 3471.6}, "triple_over_quadruple_in_%": 0.7}, {"distance_Å": 1.0, "r²SCAN_eV": {"double_zeta": 292.5, "triple_zeta": 287.8, "quadruple_zeta": 286.8}, "triple_over_quadruple_in_%": 0.3}, {"distance_Å": 1.5, "r²SCAN_eV": {"double_zeta": 31.45, "triple_zeta": 31.0, "quadruple_zeta": 30.8}, "triple_over_quadruple_in_%": 0.7}, {"distance_Å": 2.0, "r²SCAN_eV": {"double_zeta": 2.073, "triple_zeta": 1.984, "quadruple_zeta": 1.932}, "triple_over_quadruple_in_%": 2.7}], "against_VASP": {"about": "How close VASP's PAW files can come. These are other runs than those above: r²SCAN without spin and with Fermi smearing of 0.3 eV, for the pair and its atoms, so that both codes treat spin and occupations alike. The values are free energies. VASP had its PBE-made files, a cubic box of 11 Å and the stated cutoff. Its error is against PySCF with all electrons, and includes those of its frozen cores, its overlapping spheres, its cutoff and its box, and that of PySCF's basis. The box's reached 3.5% in tests with Cs, at 3 eV. VASP's error is given as a percentage only where the all-electron repulsion is over 3 eV. A null is a run that didn't converge or finish, as VASP's may not where its spheres overlap far.", "values": [{"distance_Å": 1.1, "all_electrons_eV": 182.4, "VASP_eV": {"Sn at 400 eV": 80.5, "Sn_d at 400 eV": 70.43, "Sn_sv_GW at 900 eV": 173.3}, "error_in_%": {"Sn at 400 eV": -55.9, "Sn_d at 400 eV": -61.4, "Sn_sv_GW at 900 eV": -5.0}}, {"distance_Å": 1.2, "all_electrons_eV": 116.1, "VASP_eV": {"Sn at 400 eV": 63.53, "Sn_d at 400 eV": 52.66, "Sn_sv_GW at 900 eV": 111.3}, "error_in_%": {"Sn at 400 eV": -45.3, "Sn_d at 400 eV": -54.6, "Sn_sv_GW at 900 eV": -4.1}}, {"distance_Å": 1.3, "all_electrons_eV": 74.48, "VASP_eV": {"Sn at 400 eV": 49.05, "Sn_d at 400 eV": 41.51, "Sn_sv_GW at 900 eV": 73.15}, "error_in_%": {"Sn at 400 eV": -34.2, "Sn_d at 400 eV": -44.3, "Sn_sv_GW at 900 eV": -1.8}}, {"distance_Å": 1.4, "all_electrons_eV": 48.12, "VASP_eV": {"Sn at 400 eV": 36.89, "Sn_d at 400 eV": 32.8, "Sn_sv_GW at 900 eV": 47.93}, "error_in_%": {"Sn at 400 eV": -23.3, "Sn_d at 400 eV": -31.8, "Sn_sv_GW at 900 eV": -0.4}}, {"distance_Å": 1.5, "all_electrons_eV": 31.13, "VASP_eV": {"Sn at 400 eV": 26.87, "Sn_d at 400 eV": 24.98, "Sn_sv_GW at 900 eV": 31.07}, "error_in_%": {"Sn at 400 eV": -13.7, "Sn_d at 400 eV": -19.8, "Sn_sv_GW at 900 eV": -0.2}}, {"distance_Å": 1.6, "all_electrons_eV": 19.99, "VASP_eV": {"Sn at 400 eV": 18.79, "Sn_d at 400 eV": 17.96, "Sn_sv_GW at 900 eV": 19.91}, "error_in_%": {"Sn at 400 eV": -6.0, "Sn_d at 400 eV": -10.1, "Sn_sv_GW at 900 eV": -0.4}}, {"distance_Å": 1.8, "all_electrons_eV": 7.547, "VASP_eV": {"Sn at 400 eV": 7.716, "Sn_d at 400 eV": 7.596, "Sn_sv_GW at 900 eV": 7.466}, "error_in_%": {"Sn at 400 eV": 2.2, "Sn_d at 400 eV": 0.7, "Sn_sv_GW at 900 eV": -1.1}}, {"distance_Å": 2.0, "all_electrons_eV": 1.768, "VASP_eV": {"Sn at 400 eV": 1.821, "Sn_d at 400 eV": 1.82, "Sn_sv_GW at 900 eV": 1.709}}, {"distance_Å": 2.2, "all_electrons_eV": -0.958, "VASP_eV": {"Sn at 400 eV": -0.999, "Sn_d at 400 eV": -0.972, "Sn_sv_GW at 900 eV": -0.993}}, {"distance_Å": 2.4, "all_electrons_eV": -2.183, "VASP_eV": {"Sn at 400 eV": -2.219, "Sn_d at 400 eV": -2.198, "Sn_sv_GW at 900 eV": -2.202}}]}, "run_times": ["a free atom's levels in PySCF, in r²SCAN and then Hartree–Fock, to choose its frozen core (1 atoms): 9 s on 16 vCPUs (AMD EPYC).", "all-electron runs of a free atom in PySCF: a search of its configurations in r²SCAN, and then LDA, PBE0, ωB97M-V, Hartree–Fock, MP2 and CCSD(T) (1 atoms): 31 s on 16 vCPUs (AMD EPYC).", "all-electron runs of the pair at each distance in PySCF: a search of its configurations in r²SCAN, and then LDA, PBE0, ωB97M-V, Hartree–Fock, MP2 and CCSD(T) (2 atoms): 4,620 s on 32 vCPUs (Intel Xeon).", "a search of the pair's configurations, in all-electron Hartree–Fock in PySCF (2 atoms): 1,448 s on 16 vCPUs (AMD EPYC).", "all-electron r²SCAN single points without spin in PySCF, of the pair and its atoms (2 atoms): 128 s on 16 vCPUs (AMD EPYC)."]}